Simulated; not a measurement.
{"material": "amorphous Al₃₂P₂₃Si₂₃B₂₂ oxide", "nominal_atomic_percent": {"Al": 11.25, "B": 7.73, "O": 64.85, "P": 8.08, "Si": 8.08}, "how_its_cells_were_made": "The learned potential PET-MAD-S 1.6 cooled 6 melts of about 100 atoms (starting temperature 3400 to 4400 K) at 93 to 120 K/ps, with its pressure corrected to DFT's, to 45% of their starting temperature, and then to 300 K in a few ps. VASP, in r²SCAN+rVV10 without spin, then relaxed each glass's atoms and volume at 0 K. Springs kept the hot anions from pairing. So fast a quench leaves more disorder than a real glass has, and the composition may really crystallise or unmix.", "cell": "Number 4 of 6. One cell's values scatter about the glass's.", "atoms_in_the_cell": {"Al": 12, "B": 8, "O": 66, "P": 8, "Si": 8}, "structure": {"method": "A learned potential's quench, last relaxed in r²SCAN+rVV10 by our DFT code.", "cubic_cell_side_angstrom": 10.846, "positions_angstrom": {"Al": [[7.1, 9.1, 1.6], [4.32, 1.92, 9.17], [3.63, 4.31, 8.3], [1.88, 1.46, 0.73], [7.63, 1.38, 4.83], [4.37, 10.75, 6.47], [4.51, 9.56, 3.16], [3.52, 1.59, 3.57], [2.53, 4.24, 10.78], [6.41, 4.14, 1.52], [1.38, 10.17, 2.43], [10.46, 7.56, 3.18]], "B": [[3.57, 4.23, 4.47], [2.82, 0.07, 9.1], [4.01, 8.43, 5.66], [10.51, 10.69, 10.76], [8.45, 9.88, 5.86], [10.14, 6.72, 10.45], [8.64, 7.79, 7.44], [9.78, 8.73, 1.21]], "O": [[4.53, 5.71, 7.9], [5.87, 8.72, 2.68], [9.97, 3.83, 3.52], [4.79, 2.89, 7.67], [10.56, 2.54, 7.94], [8.21, 4.38, 8.07], [8.39, 7.87, 8.82], [2.27, 1.1, 2.43], [9.55, 5.59, 9.93], [9.7, 9.66, 0.11], [3.71, 6.9, 2.91], [6.45, 2.37, 5.59], [3.9, 3.47, 9.91], [6.87, 5.98, 6.65], [5.94, 1.26, 9.52], [1.41, 3.01, 0.27], [5.02, 7.51, 5.96], [3.02, 0.85, 10.23], [2.29, 3.4, 7.56], [4.45, 9.65, 4.98], [2.82, 7.82, 5.01], [9.35, 6.19, 3.15], [7.18, 9.99, 9.15], [0.18, 8.82, 2.06], [0.39, 7.15, 9.73], [8.14, 1.21, 8.25], [9.71, 7.34, 0.7], [7.21, 4.54, 0.05], [0.7, 0.14, 0.81], [8.75, 4.66, 5.63], [9.57, 4.47, 1.26], [6.0, 0.17, 7.26], [2.8, 5.29, 1.28], [1.2, 6.76, 3.39], [8.23, 8.78, 6.65], [5.97, 7.85, 8.45], [8.72, 8.85, 2.16], [6.67, 0.01, 1.17], [7.52, 10.52, 5.21], [1.05, 9.57, 6.51], [9.1, 2.87, 10.14], [9.76, 10.4, 5.87], [2.76, 5.35, 4.6], [10.48, 8.3, 4.81], [2.36, 5.34, 9.39], [4.47, 4.11, 5.49], [7.62, 4.39, 2.81], [4.32, 7.17, 0.44], [2.05, 9.8, 8.95], [2.93, 9.45, 2.57], [0.4, 3.61, 5.73], [1.85, 7.34, 7.71], [4.96, 0.63, 2.93], [5.85, 2.44, 1.46], [3.43, 3.31, 3.52], [5.17, 5.24, 1.92], [7.38, 1.41, 3.1], [3.58, 0.58, 8.06], [3.56, 9.13, 6.96], [9.15, 2.04, 5.24], [0.81, 10.47, 4.19], [10.35, 0.64, 9.65], [4.02, 1.42, 5.45], [9.17, 6.61, 7.01], [6.92, 8.24, 10.82], [0.36, 5.15, 7.81]], "P": [[0.13, 9.66, 5.26], [6.78, 0.52, 8.51], [8.25, 5.3, 6.94], [4.04, 6.18, 1.48], [9.09, 4.78, 2.68], [6.27, 1.12, 2.12], [7.05, 8.44, 9.37], [2.58, 6.72, 3.95]], "Si": [[0.74, 3.65, 7.32], [1.2, 6.22, 8.68], [5.53, 6.71, 7.24], [8.77, 4.38, 10.63], [2.07, 8.91, 7.59], [4.99, 2.7, 6.07], [9.55, 1.87, 8.99], [9.78, 3.47, 5.09]]}}, "density": {"method": "The volume that VASP's r²SCAN+rVV10 gave after the learned potential's quench.", "known_error": "It was 4% from the measured density (root mean square) in 45 oxide glasses and dense films.", "g_per_cm3": 2.52}, "thermal_conductivity": {"method": "Calculated by the harmonic theory of Allen and Feldman, in r²SCAN+rVV10 without spin, by our plane-wave PAW DFT code. That relaxed the cell's atoms again at its volume, to 0.003 eV/Å, and found its force constants by perturbation theory, at 500 eV and Γ. They were interpolated to 4×4×4 wavevectors, with the long-ranged forces of the Born charges. A mode's diffusivity sums its couplings to the others by the heat flux, and we gave that sum's delta function a Gaussian's standard deviation of 1.6 meV, which is four spacings of the lower half of the modes. The modes have Bose–Einstein statistics, and the structure is frozen at every temperature. Anharmonicity, the long free paths of sound waves, any electrons' heat and a film's interfaces are left out.", "known_error": "It usually reads low, and it failed its check on films. For about 55 bulk oxide glasses at room temperature, it gave a median 0.8 of the measured value, and 0.65 to 1.1 for eight in ten. About a quarter of those were measured as diffusivities, which we multiplied by our own heat capacities. For 19 oxide and nitride films the median was 0.8 too, but that range was 0.5 to 1.6, and it predicted the changes between one laboratory's films no better than assuming none. In–Zn and In–Ga–Zn oxides read 0.45 to 0.75, and no oxide of Hf or Zr could be checked. Other temperatures are nearly unchecked, and the cold values can be much lower still, as Si₃N₄'s was at 100 K.", "cautions": ["Some of these results are doubtful; see the notes after them."], "at_300_k_w_per_m_k": 0.864, "along_x_y_and_z_at_300_k_w_per_m_k": [0.812, 0.974, 0.807], "by_temperature_w_per_m_k": {"100 K": 0.43, "150 K": 0.595, "200 K": 0.713, "250 K": 0.799, "300 K": 0.864, "400 K": 0.954, "500 K": 1.01, "600 K": 1.05}, "notes_on_the_results": {"cautions": ["In this cell, some interpolated modes away from Γ are imaginary, and are left out."]}}, "dielectric_response": {"method": "Perturbation theory in r²SCAN+rVV10 by our DFT code, on a shifted 2×2×2 mesh, with the ions' part from the harmonic modes at Γ. One soft mode can dominate that part in a cell.", "known_error": "These weren't themselves checked against measurements. In 356 oxide cells both constants were a median 2% above those of a method in VASP, whose static constant erred by about 25% against measured oxides. That one was 1.6 to 1.8 times too high for five of nine films with much La or Zr, and only 0.4 to 0.6 of the four highest measured constants, those of Nb₂O₅, SrTa₂O₆, LaLuO₃ and a bismuth borate.", "electronic_dielectric_constant": 2.38, "static_dielectric_constant": 7.21, "mean_born_charges_e": {"Al": 2.77, "B": 2.28, "O": -1.62, "P": 3.59, "Si": 3.34}}, "run_times": ["r²SCAN+rVV10 relaxation, perturbation theory with a field and Allen–Feldman sums in our DFT code (102 atoms): 403 s on 16 vCPUs (AMD EPYC)."]}